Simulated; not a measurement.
{"material": "amorphous Hf₀.₆Al₀.₄O₁.₈ on SiGe", "family": "amorphous oxides melted in DFT on cubic channels", "design": {"channel": "SiGe", "host": "Hf", "guest": "Al", "share": 0.4, "nitrogen": 0}, "what": "one periodic stack of amorphous Hf₀.₆Al₀.₄O₁.₈ and SiGe(001), with two interfaces", "formula": "Al18Hf27Ge44O97Si44", "method": "A stack is periodic, with two abrupt interfaces on SiGe(001), and has no native oxide, interlayer, hydrogen or fixed charge. The insulator has just enough extra anions to take the electrons of the faces' cut bonds. The channel is an unstrained, ordered cell of eight atoms, and not a random alloy. The insulator was first melted and quenched between the faces by the learned potential PET-MAD. It was melted again by Langevin dynamics in r²SCAN (420 eV, Γ point, steps of 3 fs, every mass set to 25 u), for 3.6 ps at 4500 K, and cooled over 8.1 ps. The channel was held as the potential had left it, and its outer three planes were freed below 1100 K. Then r²SCAN relaxed it for up to about eight steps at one k-point, with the channel's inner planes held, and lined up the two sides by the potentials at their atoms. The insulator's edges are medians over 6 cells of the glass alone, which PET-MAD quenched and r²SCAN relaxed. They are from PBE0 with 1/ε∞ of exact exchange, in one snapshot of PET-MAD's zero-point and 300 K vibrations. The channel's edges are HSE06's at r²SCAN's lattice, with the valence edge raised as spin–orbit coupling raises r²SCAN's. The code is our DFT code, but for the channel's lattice and spin–orbit shift and the glass's ε∞, which are VASP's.", "check_against_measurements": {"summary": "This method failed its check, on eight pairs whose measured values were already known, all by internal photoemission in one group. The insulator's conduction edge over the channel's valence edge was 0.46 eV off about its mean miss (root mean square), where 0.35 was asked. The same stacks gave about 0.6 without the DFT melt, and one value for every pair would give 0.22. The edge lay 0.4 eV too low on silicon, on average, with ZrO₂'s 0.9 eV too low, and 0.4 eV too high on Ge and GaAs. Barriers for holes weren't scored. The channel's gap, which the barrier for electrons subtracts, is unchecked, as are the density, the permittivity and the bonds.", "properties": {}}, "caveats": ["The channel's faces keep much of the shape that the potential gave them. In trials, about three quarters of silicon's bonds to the insulator outlasted the DFT melt, and a third of Ge's and GaAs's. A silica-rich glass may melt only in part, as half or more of a silica layer's bonds outlasted it too.", "A stack has a gap if r²SCAN gives it over 0.3 eV at its one k-point. The others are averaged in, and the mean is unsound if they are the majority.", "By our own rule, a cell is partly crystallised if its cations' strongest Bragg peak is over half a perfect crystal's. Glassy ones have 0.15 to 0.4 of it, and some lie between.", "The hybrid's gaps of these glasses can miss those of real films by about 2 eV either way. Silica's is 9.9 eV against a measured 8.9 (Afanas'ev and Stesmans, 2000)."], "this_stack": {"electron_barrier_ev": 2.206, "hole_barrier_ev": 3.502, "r2scan_gap_at_one_k_point_ev": 0.272}, "mean_of_all_stacks": {"electron_barrier_ev": 2.24, "hole_barrier_ev": 3.463, "percent_with_a_gap": 50.0}, "partly_crystallised": false, "strongest_bragg_peak_of_the_cations": 0.177, "mean_atom_of_the_channel_faces": {"bonds_to_insulator_anions": 2.062, "bonds_to_insulator_cations": 0.0, "bonds_along_the_face": 0.0, "share_with_under_four_bonds": 0.0}, "largest_force_left_ev_angstrom": 0.625, "without_the_dft_melt": {"electron_barrier_ev": 1.865, "hole_barrier_ev": 3.841}, "share_of_face_bonds_that_outlasted_the_dft_melt": 0.53, "share_of_insulator_bonds_that_outlasted_it": 0.15, "oxygen_oxygen_bonds": 0, "structure_from_learned_potential": {"lattice_angstrom": [[11.106, 0.0, 0.0], [0.0, 11.106, 0.0], [0.0, 0.0, 30.693]], "sites_fractional": [["Si", 0.052, 0.0042, 0.4746], ["Ge", 0.2469, 0.2266, 0.4639], ["Si", 0.9757, 0.4743, 0.4562], ["Ge", 0.2689, 0.7572, 0.4506], ["Si", 0.4638, 0.9712, 0.457], ["Ge", 0.7763, 0.2644, 0.4504], ["Si", 0.5239, 0.5057, 0.4607], ["Ge", 0.7268, 0.7169, 0.4528], ["Si", 0.1235, 0.3712, 0.4136], ["Ge", 0.3767, 0.1177, 0.4097], ["Si", 0.114, 0.8805, 0.4121], ["Ge", 0.39, 0.6121, 0.4098], ["Si", 0.6229, 0.3748, 0.4092], ["Ge", 0.8953, 0.1139, 0.409], ["Si", 0.6145, 0.8713, 0.4118], ["Ge", 0.8771, 0.6139, 0.4076], ["Si", 0.0069, 0.2498, 0.3632], ["Ge", 0.2419, 0.9986, 0.3635], ["Si", 0.0, 0.7496, 0.3647], ["Ge", 0.2462, 0.4977, 0.3654], ["Si", 0.5019, 0.248, 0.3643], ["Ge", 0.7458, 0.001, 0.3655], ["Si", 0.5017, 0.7483, 0.3632], ["Ge", 0.7437, 0.4978, 0.3616], ["Si", 0.1223, 0.125, 0.3166], ["Ge", 0.3778, 0.375, 0.3166], ["Si", 0.1223, 0.625, 0.3166], ["Ge", 0.3778, 0.875, 0.3166], ["Si", 0.6223, 0.125, 0.3166], ["Ge", 0.8778, 0.375, 0.3166], ["Si", 0.6223, 0.625, 0.3166], ["Ge", 0.8778, 0.875, 0.3166], ["Si", 0.0027, 0.0, 0.2714], ["Ge", 0.2472, 0.25, 0.2714], ["Si", 0.0027, 0.5, 0.2714], ["Ge", 0.2472, 0.75, 0.2714], ["Si", 0.5027, 0.0, 0.2714], ["Ge", 0.7472, 0.25, 0.2714], ["Si", 0.5027, 0.5, 0.2714], ["Ge", 0.7472, 0.75, 0.2714], ["Si", 0.1223, 0.375, 0.2262], ["Ge", 0.3778, 0.125, 0.2262], ["Si", 0.1223, 0.875, 0.2262], ["Ge", 0.3778, 0.625, 0.2262], ["Si", 0.6223, 0.375, 0.2262], ["Ge", 0.8778, 0.125, 0.2262], ["Si", 0.6223, 0.875, 0.2262], ["Ge", 0.8778, 0.625, 0.2262], ["Si", 0.0027, 0.25, 0.1809], ["Ge", 0.2472, 0.0, 0.1809], ["Si", 0.0027, 0.75, 0.1809], ["Ge", 0.2472, 0.5, 0.1809], ["Si", 0.5027, 0.25, 0.1809], ["Ge", 0.7472, 0.0, 0.1809], ["Si", 0.5027, 0.75, 0.1809], ["Ge", 0.7472, 0.5, 0.1809], ["Si", 0.1223, 0.125, 0.1357], ["Ge", 0.3778, 0.375, 0.1357], ["Si", 0.1223, 0.625, 0.1357], ["Ge", 0.3778, 0.875, 0.1357], ["Si", 0.6223, 0.125, 0.1357], ["Ge", 0.8778, 0.375, 0.1357], ["Si", 0.6223, 0.625, 0.1357], ["Ge", 0.8778, 0.875, 0.1357], ["Si", 0.0115, 0.9968, 0.0919], ["Ge", 0.253, 0.2395, 0.0897], ["Si", 1.0, 0.5045, 0.0904], ["Ge", 0.2533, 0.7435, 0.0904], ["Si", 0.5037, 0.0006, 0.0898], ["Ge", 0.7456, 0.2491, 0.0922], ["Si", 0.5089, 0.5011, 0.0905], ["Ge", 0.751, 0.7426, 0.0876], ["Si", 0.1242, 0.3742, 0.052], ["Ge", 0.3829, 0.1156, 0.0393], ["Si", 0.1307, 0.87, 0.0461], ["Ge", 0.3941, 0.6302, 0.0448], ["Si", 0.6305, 0.3774, 0.0454], ["Ge", 0.8849, 0.1272, 0.0525], ["Si", 0.6265, 0.8787, 0.0463], ["Ge", 0.8845, 0.6203, 0.0372], ["Si", 0.9901, 0.2645, 0.0098], ["Ge", 0.2696, 0.9616, 0.9919], ["Si", 0.9915, 0.7794, 0.9993], ["Ge", 0.2653, 0.4841, 0.0097], ["Si", 0.4907, 0.2731, 0.0029], ["Ge", 0.777, 0.9921, 0.0064], ["Si", 0.5043, 0.7698, 0.9989], ["Ge", 0.7731, 0.463, 0.991], ["O", 0.8891, 0.8547, 0.8965], ["Al", 0.1259, 0.8049, 0.6615], ["O", 0.2377, 0.532, 0.8611], ["O", 0.4361, 0.3612, 0.5931], ["Hf", 0.9963, 0.2472, 0.9145], ["O", 0.9457, 0.4463, 0.7374], ["Hf", 0.4856, 0.2026, 0.8492], ["Hf", 0.3192, 0.6504, 0.7286], ["Hf", 0.8849, 0.5636, 0.7852], ["O", 0.3549, 0.8787, 0.6573], ["O", 0.745, 0.4513, 0.8109], ["O", 0.0601, 0.1898, 0.972], ["O", 0.702, 0.2196, 0.4981], ["O", 0.8759, 0.378, 0.473], ["Al", 0.4182, 0.3606, 0.9307], ["O", 0.9534, 0.4398, 0.648], ["Al", 0.8056, 0.09, 0.6963], ["O", 0.6495, 0.1648, 0.8818], ["O", 0.7549, 0.0622, 0.9562], ["Al", 0.7462, 0.9574, 0.7811], ["O", 0.1781, 0.5235, 0.7384], ["O", 0.121, 0.1325, 0.4778], ["O", 0.3774, 0.3392, 0.8141], ["O", 0.9133, 0.0009, 0.4894], ["Hf", 0.021, 0.2784, 0.7443], ["O", 0.1697, 0.7465, 0.8791], ["Hf", 0.0728, 0.8895, 0.9011], ["Hf", 0.7533, 0.0068, 0.8941], ["Hf", 0.0504, 0.5485, 0.6944], ["O", 0.8123, 0.0238, 0.8284], ["O", 0.4425, 0.5089, 0.9319], ["Hf", 0.8606, 0.7966, 0.7018], ["Al", 0.6292, 0.107, 0.5236], ["O", 0.906, 0.2431, 0.798], ["Hf", 0.0613, 0.8123, 0.7812], ["Al", 0.9497, 0.7261, 0.5917], ["O", 0.5441, 0.2722, 0.952], ["O", 0.836, 0.3082, 0.8883], ["O", 0.5086, 0.2384, 0.6723], ["O", 0.9421, 0.6025, 0.908], ["O", 0.5687, 0.3803, 0.8689], ["O", 0.7151, 0.0762, 0.742], ["O", 0.2346, 0.4708, 0.551], ["Al", 0.8727, 0.7082, 0.8753], ["O", 0.3662, 0.4413, 0.692], ["O", 0.7204, 0.9937, 0.5446], ["Hf", 0.43, 0.9052, 0.9015], ["O", 0.8799, 0.885, 0.7601], ["O", 0.1546, 0.8942, 0.6156], ["O", 0.4141, 0.0706, 0.8825], ["Hf", 0.7886, 0.5159, 0.6325], ["O", 0.979, 0.6763, 0.7375], ["Al", 0.8364, 0.9018, 0.5222], ["Al", 0.8564, 0.3577, 0.8334], ["O", 0.5215, 0.623, 0.8348], ["O", 0.3626, 0.8755, 0.475], ["Hf", 0.3306, 0.676, 0.8384], ["O", 0.0931, 0.6937, 0.5699], ["O", 0.2227, 0.0819, 0.6776], ["Al", 0.6501, 0.6493, 0.7229], ["O", 0.7925, 0.7687, 0.5007], ["O", 0.1114, 0.9267, 0.515], ["O", 0.9186, 0.1156, 0.5973], ["Al", 0.1629, 0.0198, 0.7255], ["O", 0.9465, 0.7108, 0.8215], ["O", 0.3274, 0.1481, 0.6117], ["O", 0.7339, 0.1536, 0.6485], ["O", 0.1881, 0.5593, 0.9691], ["O", 0.495, 0.9922, 0.72], ["O", 0.5868, 0.2834, 0.7816], ["Hf", 0.2099, 0.3513, 0.853], ["O", 0.069, 0.9284, 0.8328], ["O", 0.9166, 0.2033, 0.6951], ["O", 0.8928, 0.3465, 0.9806], ["O", 0.22, 0.9605, 0.9362], ["O", 0.9538, 0.0702, 0.8952], ["O", 0.5044, 0.6574, 0.6852], ["Al", 0.1491, 0.5831, 0.5305], ["O", 0.3236, 0.2335, 0.5216], ["O", 0.9819, 0.7287, 0.6513], ["O", 0.8877, 0.8662, 0.5774], ["O", 0.4957, 0.0458, 0.5021], ["Al", 0.6759, 0.3149, 0.9064], ["O", 0.2406, 0.7025, 0.507], ["O", 0.3768, 0.8577, 0.8391], ["Hf", 0.565, 0.6099, 0.9085], ["O", 0.2178, 0.7197, 0.784], ["O", 0.4094, 0.8686, 0.9749], ["O", 0.9694, 0.4664, 0.8288], ["Al", 0.3918, 0.1148, 0.5561], ["O", 0.0939, 0.2063, 0.86], ["Hf", 0.584, 0.2882, 0.615], ["Hf", 0.7779, 0.9922, 0.6079], ["Al", 0.2811, 0.9958, 0.6281], ["Al", 0.6427, 0.726, 0.82], ["O", 0.2524, 0.9606, 0.7661], ["Hf", 0.1147, 0.5872, 0.9115], ["Hf", 0.4192, 0.928, 0.7804], ["O", 0.3343, 0.9662, 0.569], ["O", 0.5916, 0.4989, 0.7347], ["Hf", 0.3134, 0.2478, 0.6675], ["O", 0.1578, 0.3161, 0.6993], ["O", 0.6241, 0.8752, 0.8032], ["O", 0.6056, 0.908, 0.9016], ["O", 0.8319, 0.6256, 0.5888], ["O", 0.699, 0.4592, 0.939], ["O", 0.0877, 0.8797, 0.7119], ["O", 0.0633, 0.7673, 0.9537], ["Hf", 0.2922, 0.3822, 0.7544], ["O", 0.6807, 0.8077, 0.7126], ["O", 0.4574, 0.4443, 0.5013], ["Hf", 0.5371, 0.1638, 0.7365], ["O", 0.4184, 0.7173, 0.8989], ["O", 0.6143, 0.4591, 0.6446], ["O", 0.7203, 0.6584, 0.7763], ["O", 0.8556, 0.9564, 0.6707], ["O", 0.0576, 0.0985, 0.7599], ["O", 0.4853, 0.0912, 0.7969], ["O", 0.5896, 0.6982, 0.9653], ["O", 0.7178, 0.6852, 0.8689], ["Hf", 0.5204, 0.8552, 0.6776], ["Hf", 0.2116, 0.8409, 0.552], ["O", 0.1028, 0.3938, 0.9078], ["O", 0.8849, 0.8771, 0.9946], ["Hf", 0.8927, 0.2547, 0.6309], ["O", 0.3831, 0.5379, 0.7769], ["O", 0.1962, 0.6703, 0.6779], ["O", 0.1521, 0.3241, 0.7892], ["O", 0.0337, 0.5458, 0.4961], ["O", 0.3591, 0.2209, 0.7321], ["O", 0.5489, 0.1538, 0.5709], ["Al", 0.3616, 0.3878, 0.5423], ["Hf", 0.984, 0.0905, 0.8248], ["O", 0.6205, 0.6084, 0.4753], ["Hf", 0.5595, 0.4502, 0.8], ["O", 0.7817, 0.6186, 0.6882], ["O", 0.7638, 0.3474, 0.6016], ["O", 0.6269, 0.918, 0.6322], ["Al", 0.511, 0.4962, 0.684], ["O", 0.3633, 0.3524, 0.9884], ["O", 0.3395, 0.2847, 0.892], ["O", 0.4392, 0.7709, 0.7499]]}, "structure_after_r2scan_melt": {"lattice_angstrom": [[11.106, 0.0, 0.0], [0.0, 11.106, 0.0], [0.0, 0.0, 30.693]], "sites_fractional": [["Si", 0.0639, 0.9708, 0.4706], ["Ge", 0.2409, 0.1874, 0.46], ["Si", 0.0016, 0.4595, 0.4515], ["Ge", 0.2797, 0.7577, 0.4528], ["Si", 0.4828, 0.974, 0.4484], ["Ge", 0.7902, 0.2576, 0.4463], ["Si", 0.5517, 0.5102, 0.4603], ["Ge", 0.7476, 0.7384, 0.4539], ["Si", 0.1373, 0.3575, 0.4079], ["Ge", 0.3837, 0.1169, 0.4054], ["Si", 0.1329, 0.8621, 0.4087], ["Ge", 0.4017, 0.6097, 0.4136], ["Si", 0.6338, 0.3759, 0.4094], ["Ge", 0.8979, 0.1084, 0.4037], ["Si", 0.6278, 0.8717, 0.4077], ["Ge", 0.8933, 0.6148, 0.4101], ["Si", 0.0089, 0.249, 0.3617], ["Ge", 0.2433, 0.9983, 0.3621], ["Si", 0.0037, 0.7496, 0.3637], ["Ge", 0.2531, 0.498, 0.3655], ["Si", 0.5056, 0.2518, 0.3632], ["Ge", 0.7449, 0.0001, 0.362], ["Si", 0.5063, 0.7468, 0.3631], ["Ge", 0.7475, 0.5053, 0.363], ["Si", 0.1223, 0.125, 0.3166], ["Ge", 0.3778, 0.375, 0.3166], ["Si", 0.1223, 0.625, 0.3166], ["Ge", 0.3778, 0.875, 0.3166], ["Si", 0.6223, 0.125, 0.3166], ["Ge", 0.8778, 0.375, 0.3166], ["Si", 0.6223, 0.625, 0.3166], ["Ge", 0.8778, 0.875, 0.3166], ["Si", 0.0027, 0.0, 0.2714], ["Ge", 0.2472, 0.25, 0.2714], ["Si", 0.0027, 0.5, 0.2714], ["Ge", 0.2472, 0.75, 0.2714], ["Si", 0.5027, 0.0, 0.2714], ["Ge", 0.7472, 0.25, 0.2714], ["Si", 0.5027, 0.5, 0.2714], ["Ge", 0.7472, 0.75, 0.2714], ["Si", 0.1223, 0.375, 0.2262], ["Ge", 0.3778, 0.125, 0.2262], ["Si", 0.1223, 0.875, 0.2262], ["Ge", 0.3778, 0.625, 0.2262], ["Si", 0.6223, 0.375, 0.2262], ["Ge", 0.8778, 0.125, 0.2262], ["Si", 0.6223, 0.875, 0.2262], ["Ge", 0.8778, 0.625, 0.2262], ["Si", 0.0027, 0.25, 0.1809], ["Ge", 0.2472, 0.0, 0.1809], ["Si", 0.0027, 0.75, 0.1809], ["Ge", 0.2472, 0.5, 0.1809], ["Si", 0.5027, 0.25, 0.1809], ["Ge", 0.7472, 0.0, 0.1809], ["Si", 0.5027, 0.75, 0.1809], ["Ge", 0.7472, 0.5, 0.1809], ["Si", 0.1223, 0.125, 0.1357], ["Ge", 0.3778, 0.375, 0.1357], ["Si", 0.1223, 0.625, 0.1357], ["Ge", 0.3778, 0.875, 0.1357], ["Si", 0.6223, 0.125, 0.1357], ["Ge", 0.8778, 0.375, 0.1357], ["Si", 0.6223, 0.625, 0.1357], ["Ge", 0.8778, 0.875, 0.1357], ["Si", 0.0003, 0.0086, 0.0901], ["Ge", 0.2546, 0.24, 0.0911], ["Si", 0.9983, 0.5029, 0.0904], ["Ge", 0.2477, 0.7507, 0.0892], ["Si", 0.5011, 0.0055, 0.0887], ["Ge", 0.7383, 0.2549, 0.0913], ["Si", 0.4995, 0.5082, 0.0893], ["Ge", 0.7508, 0.7411, 0.0887], ["Si", 0.1225, 0.3702, 0.051], ["Ge", 0.3783, 0.1248, 0.0368], ["Si", 0.1229, 0.8821, 0.046], ["Ge", 0.3739, 0.6274, 0.0384], ["Si", 0.619, 0.3828, 0.0447], ["Ge", 0.8693, 0.1346, 0.0453], ["Si", 0.6179, 0.8718, 0.0473], ["Ge", 0.8728, 0.618, 0.038], ["Si", 0.9968, 0.2598, 0.0045], ["Ge", 0.2572, 0.9816, 0.9906], ["Si", 0.9832, 0.7764, 0.0045], ["Ge", 0.2534, 0.4708, 0.0004], ["Si", 0.4846, 0.2852, 0.9989], ["Ge", 0.7572, 0.9876, 0.0039], ["Si", 0.4849, 0.7781, 0.9983], ["Ge", 0.7709, 0.4521, 0.9888], ["O", 0.5504, 0.6318, 0.7438], ["Al", 0.6171, 0.731, 0.5439], ["O", 0.0414, 0.7549, 0.9573], ["O", 0.7521, 0.3883, 0.5669], ["Hf", 0.0994, 0.1334, 0.9111], ["O", 0.7762, 0.7481, 0.7134], ["Hf", 0.1172, 0.4015, 0.8254], ["Hf", 0.3215, 0.4811, 0.6268], ["Hf", 0.5718, 0.4516, 0.711], ["O", 0.0966, 0.1095, 0.4555], ["O", 0.0359, 0.2621, 0.7867], ["O", 0.0737, 0.1717, 0.9749], ["O", 0.5523, 0.2459, 0.552], ["O", 0.9051, 0.3617, 0.4761], ["Al", 0.0218, 0.4295, 0.926], ["O", 0.227, 0.5524, 0.573], ["Al", 0.4253, 0.2004, 0.7433], ["O", 0.7998, 0.7472, 0.902], ["O", 0.6742, 0.222, 0.885], ["Al", 0.0657, 0.8384, 0.8136], ["O", 0.4443, 0.3137, 0.887], ["O", 0.9199, 0.9374, 0.4765], ["O", 0.094, 0.5803, 0.847], ["O", 0.1666, 0.0679, 0.5922], ["Hf", 0.5799, 0.6856, 0.8069], ["O", 0.9476, 0.7546, 0.7885], ["Hf", 0.6334, 0.8573, 0.718], ["Hf", 0.4506, 0.9669, 0.7854], ["Hf", 0.872, 0.3532, 0.7647], ["O", 0.3585, 0.2107, 0.6942], ["O", 0.0571, 0.3137, 0.8868], ["Hf", 0.1483, 0.1209, 0.7906], ["Al", 0.622, 0.1327, 0.5229], ["O", 0.0125, 0.7946, 0.8654], ["Hf", 0.9319, 0.8495, 0.7323], ["Al", 0.4426, 0.2543, 0.5935], ["O", 0.6962, 0.4701, 0.936], ["O", 0.9289, 0.4622, 0.8129], ["O", 0.2545, 0.7061, 0.7016], ["O", 0.9608, 0.024, 0.9028], ["O", 0.1872, 0.4926, 0.7736], ["O", 0.4641, 0.3502, 0.762], ["O", 0.2966, 0.2942, 0.6128], ["Al", 0.6019, 0.3771, 0.8944], ["O", 0.1502, 0.7717, 0.6201], ["O", 0.7861, 0.9722, 0.7294], ["Hf", 0.3637, 0.136, 0.8678], ["O", 0.7408, 0.2178, 0.7804], ["O", 0.3147, 0.9463, 0.6616], ["O", 0.6174, 0.8584, 0.7878], ["Hf", 0.8479, 0.5474, 0.5873], ["O", 0.3474, 0.9043, 0.5688], ["Al", 0.9976, 0.7704, 0.6063], ["Al", 0.6423, 0.2259, 0.827], ["O", 0.2106, 0.7825, 0.8076], ["O", 0.475, 0.7085, 0.5231], ["Hf", 0.646, 0.6481, 0.9046], ["O", 0.7483, 0.473, 0.7372], ["O", 0.046, 0.9735, 0.7822], ["Al", 0.4171, 0.69, 0.7109], ["O", 0.2305, 0.7131, 0.5048], ["O", 0.1346, 0.9405, 0.5151], ["O", 0.9781, 0.4416, 0.7187], ["Al", 0.0104, 0.0791, 0.5913], ["O", 0.8719, 0.6886, 0.6312], ["O", 0.946, 0.2215, 0.609], ["O", 0.5188, 0.7647, 0.6716], ["O", 0.1783, 0.4522, 0.9476], ["O", 0.6626, 0.5992, 0.5738], ["O", 0.4156, 0.5939, 0.8143], ["Hf", 0.9152, 0.6262, 0.85], ["O", 0.1793, 0.083, 0.8516], ["O", 0.9821, 0.437, 0.5583], ["O", 0.9348, 0.3631, 0.9712], ["O", 0.3166, 0.0863, 0.7673], ["O", 0.1083, 0.186, 0.6742], ["O", 0.9463, 0.9219, 0.592], ["Al", 0.593, 0.4121, 0.5571], ["O", 0.7009, 0.0283, 0.5539], ["O", 0.164, 0.4555, 0.6636], ["O", 0.7427, 0.7913, 0.5136], ["O", 0.5469, 0.0488, 0.4856], ["Al", 0.3069, 0.3725, 0.916], ["O", 0.8855, 0.4589, 0.6417], ["O", 0.2768, 0.4634, 0.868], ["Hf", 0.4252, 0.4088, 0.8252], ["O", 0.4362, 0.1043, 0.612], ["O", 0.3865, 0.8762, 0.9768], ["O", 0.6569, 0.5622, 0.663], ["Al", 0.2474, 0.0159, 0.5453], ["O", 0.2165, 0.995, 0.9348], ["Hf", 0.8877, 0.2864, 0.5452], ["Hf", 0.8442, 0.9477, 0.5361], ["Al", 0.5753, 0.663, 0.6259], ["Al", 0.6146, 0.1253, 0.9259], ["O", 0.6077, 0.3824, 0.8326], ["Hf", 0.9329, 0.8562, 0.9183], ["Hf", 0.4232, 0.8624, 0.9041], ["O", 0.2853, 0.1451, 0.5139], ["O", 0.5058, 0.1463, 0.8227], ["Hf", 0.8379, 0.5818, 0.6911], ["O", 0.9938, 0.6682, 0.7106], ["O", 0.4104, 0.5292, 0.6869], ["O", 0.4804, 0.0506, 0.9111], ["O", 0.9825, 0.6655, 0.5614], ["O", 0.2726, 0.2773, 0.8187], ["O", 0.7202, 0.6238, 0.838], ["O", 0.7099, 0.0202, 0.9503], ["Hf", 0.138, 0.5577, 0.7164], ["O", 0.4328, 0.8363, 0.7424], ["O", 0.7481, 0.2174, 0.5004], ["Hf", 0.481, 0.9347, 0.627], ["O", 0.5502, 0.7355, 0.9527], ["O", 0.8673, 0.2361, 0.7068], ["O", 0.492, 0.4077, 0.6031], ["O", 0.9433, 0.1092, 0.5398], ["O", 0.6108, 0.2833, 0.6949], ["O", 0.3014, 0.7411, 0.8983], ["O", 0.5739, 0.2451, 0.9598], ["O", 0.9276, 0.5379, 0.905], ["Hf", 0.705, 0.1398, 0.7161], ["Hf", 0.3294, 0.7232, 0.5586], ["O", 0.2657, 0.2198, 0.9154], ["O", 0.8715, 0.8719, 0.9894], ["Hf", 0.9927, 0.3135, 0.6667], ["O", 0.5417, 0.7672, 0.8678], ["O", 0.42, 0.6365, 0.6092], ["O", 0.5274, 0.5217, 0.8884], ["O", 0.0801, 0.5283, 0.4873], ["O", 0.6107, 0.9898, 0.6703], ["O", 0.3747, 0.8872, 0.4653], ["Al", 0.0913, 0.5575, 0.542], ["Hf", 0.2652, 0.135, 0.6497], ["O", 0.6543, 0.6129, 0.4689], ["Hf", 0.2581, 0.6513, 0.8459], ["O", 0.5444, 0.0835, 0.746], ["O", 0.5862, 0.8064, 0.5947], ["O", 0.5294, 0.4488, 0.5066], ["Al", 0.1935, 0.8355, 0.6704], ["O", 0.3782, 0.3756, 0.9756], ["O", 0.3834, 0.9493, 0.8471], ["O", 0.0608, 0.9004, 0.693]]}, "structure_after_r2scan": {"lattice_angstrom": [[11.106, 0.0, 0.0], [0.0, 11.106, 0.0], [0.0, 0.0, 30.693]], "sites_fractional": [["Si", 0.0567, 0.9656, 0.471], ["Ge", 0.2341, 0.1826, 0.461], ["Si", 0.9969, 0.4523, 0.4509], ["Ge", 0.2754, 0.753, 0.4519], ["Si", 0.4794, 0.9672, 0.4476], ["Ge", 0.7892, 0.2478, 0.4436], ["Si", 0.5472, 0.5049, 0.4593], ["Ge", 0.7408, 0.7337, 0.4529], ["Si", 0.1326, 0.3481, 0.4087], ["Ge", 0.3803, 0.1124, 0.4054], ["Si", 0.1284, 0.8611, 0.4095], ["Ge", 0.3948, 0.6059, 0.4128], ["Si", 0.6329, 0.3688, 0.4086], ["Ge", 0.9022, 0.0954, 0.4036], ["Si", 0.6221, 0.8642, 0.4056], ["Ge", 0.89, 0.6117, 0.4113], ["Si", 0.0018, 0.2443, 0.3604], ["Ge", 0.2413, 0.9944, 0.3618], ["Si", 0.0027, 0.7459, 0.3637], ["Ge", 0.2488, 0.494, 0.3657], ["Si", 0.5025, 0.2491, 0.3631], ["Ge", 0.743, 0.9989, 0.3615], ["Si", 0.5, 0.7398, 0.3623], ["Ge", 0.7484, 0.5016, 0.3626], ["Si", 0.1223, 0.125, 0.3166], ["Ge", 0.3778, 0.375, 0.3166], ["Si", 0.1223, 0.625, 0.3166], ["Ge", 0.3778, 0.875, 0.3166], ["Si", 0.6223, 0.125, 0.3166], ["Ge", 0.8778, 0.375, 0.3166], ["Si", 0.6223, 0.625, 0.3166], ["Ge", 0.8778, 0.875, 0.3166], ["Si", 0.0027, 0.0, 0.2714], ["Ge", 0.2472, 0.25, 0.2714], ["Si", 0.0027, 0.5, 0.2714], ["Ge", 0.2472, 0.75, 0.2714], ["Si", 0.5027, 0.0, 0.2714], ["Ge", 0.7472, 0.25, 0.2714], ["Si", 0.5027, 0.5, 0.2714], ["Ge", 0.7472, 0.75, 0.2714], ["Si", 0.1223, 0.375, 0.2262], ["Ge", 0.3778, 0.125, 0.2262], ["Si", 0.1223, 0.875, 0.2262], ["Ge", 0.3778, 0.625, 0.2262], ["Si", 0.6223, 0.375, 0.2262], ["Ge", 0.8778, 0.125, 0.2262], ["Si", 0.6223, 0.875, 0.2262], ["Ge", 0.8778, 0.625, 0.2262], ["Si", 0.0027, 0.25, 0.1809], ["Ge", 0.2472, 0.0, 0.1809], ["Si", 0.0027, 0.75, 0.1809], ["Ge", 0.2472, 0.5, 0.1809], ["Si", 0.5027, 0.25, 0.1809], ["Ge", 0.7472, 0.0, 0.1809], ["Si", 0.5027, 0.75, 0.1809], ["Ge", 0.7472, 0.5, 0.1809], ["Si", 0.1223, 0.125, 0.1357], ["Ge", 0.3778, 0.375, 0.1357], ["Si", 0.1223, 0.625, 0.1357], ["Ge", 0.3778, 0.875, 0.1357], ["Si", 0.6223, 0.125, 0.1357], ["Ge", 0.8778, 0.375, 0.1357], ["Si", 0.6223, 0.625, 0.1357], ["Ge", 0.8778, 0.875, 0.1357], ["Si", 0.9991, 0.0091, 0.0903], ["Ge", 0.2534, 0.2422, 0.0893], ["Si", 0.0039, 0.5032, 0.0923], ["Ge", 0.2464, 0.7486, 0.0885], ["Si", 0.4991, 0.0076, 0.0876], ["Ge", 0.7376, 0.2526, 0.0899], ["Si", 0.4996, 0.5069, 0.0873], ["Ge", 0.7439, 0.7489, 0.0901], ["Si", 0.1189, 0.3695, 0.0503], ["Ge", 0.3806, 0.1318, 0.0345], ["Si", 0.1219, 0.8846, 0.0468], ["Ge", 0.3737, 0.6292, 0.0365], ["Si", 0.6198, 0.3816, 0.0416], ["Ge", 0.8681, 0.1311, 0.0445], ["Si", 0.6183, 0.8762, 0.0447], ["Ge", 0.8857, 0.6297, 0.0467], ["Si", 0.9843, 0.2708, 0.0044], ["Ge", 0.255, 0.9794, 0.9929], ["Si", 0.9812, 0.782, 0.0051], ["Ge", 0.2448, 0.4692, 0.9981], ["Si", 0.481, 0.2924, 0.9912], ["Ge", 0.7586, 0.986, 0.9991], ["Si", 0.4834, 0.782, 0.9958], ["Ge", 0.7826, 0.4858, 0.0008], ["O", 0.5275, 0.5974, 0.7444], ["Al", 0.6062, 0.7143, 0.5403], ["O", 0.0437, 0.7361, 0.9608], ["O", 0.7443, 0.3744, 0.5651], ["Hf", 0.0856, 0.121, 0.9097], ["O", 0.7651, 0.7302, 0.714], ["Hf", 0.0882, 0.3903, 0.8242], ["Hf", 0.3108, 0.4656, 0.6238], ["Hf", 0.5637, 0.4328, 0.7054], ["O", 0.0881, 0.108, 0.4592], ["O", 0.0181, 0.2466, 0.785], ["O", 0.0511, 0.1936, 0.9681], ["O", 0.5444, 0.239, 0.5501], ["O", 0.9004, 0.3522, 0.4742], ["Al", 0.0117, 0.4188, 0.9249], ["O", 0.2163, 0.5384, 0.5714], ["Al", 0.4227, 0.1707, 0.7475], ["O", 0.8197, 0.7418, 0.8913], ["O", 0.6462, 0.219, 0.8736], ["Al", 0.0711, 0.8279, 0.8093], ["O", 0.4097, 0.3181, 0.8761], ["O", 0.9155, 0.9255, 0.4782], ["O", 0.0785, 0.5747, 0.8209], ["O", 0.1613, 0.0571, 0.5926], ["Hf", 0.5662, 0.6539, 0.8065], ["O", 0.9343, 0.7558, 0.7915], ["Hf", 0.6236, 0.8446, 0.7164], ["Hf", 0.4258, 0.9283, 0.7811], ["Hf", 0.8576, 0.3318, 0.7605], ["O", 0.3635, 0.1749, 0.6957], ["O", 0.0396, 0.3026, 0.8851], ["Hf", 0.1344, 0.1075, 0.7873], ["Al", 0.6201, 0.1257, 0.5227], ["O", 0.0548, 0.7735, 0.8638], ["Hf", 0.9237, 0.8327, 0.7303], ["Al", 0.4377, 0.2406, 0.592], ["O", 0.7367, 0.5511, 0.9534], ["O", 0.9033, 0.4393, 0.8112], ["O", 0.2445, 0.6793, 0.697], ["O", 0.9532, 0.0041, 0.9014], ["O", 0.2136, 0.4537, 0.7701], ["O", 0.4505, 0.333, 0.7532], ["O", 0.2929, 0.2789, 0.6133], ["Al", 0.5622, 0.3612, 0.8835], ["O", 0.1454, 0.757, 0.6152], ["O", 0.7812, 0.9556, 0.7259], ["Hf", 0.3459, 0.1273, 0.8609], ["O", 0.7178, 0.2093, 0.7742], ["O", 0.3071, 0.9249, 0.6581], ["O", 0.5928, 0.8246, 0.7846], ["Hf", 0.8386, 0.5329, 0.5883], ["O", 0.3453, 0.8934, 0.5682], ["Al", 0.9907, 0.7571, 0.6051], ["Al", 0.6126, 0.2335, 0.8158], ["O", 0.2195, 0.7781, 0.8008], ["O", 0.4612, 0.6964, 0.5223], ["Hf", 0.659, 0.6476, 0.9059], ["O", 0.739, 0.4543, 0.7332], ["O", 0.0409, 0.9565, 0.7766], ["Al", 0.4101, 0.6664, 0.7065], ["O", 0.2202, 0.704, 0.503], ["O", 0.1311, 0.9337, 0.5147], ["O", 0.9757, 0.4195, 0.7191], ["Al", 0.006, 0.0646, 0.5895], ["O", 0.8692, 0.6749, 0.6321], ["O", 0.9451, 0.208, 0.6077], ["O", 0.5176, 0.7481, 0.6696], ["O", 0.1661, 0.4432, 0.9456], ["O", 0.6534, 0.5823, 0.5721], ["O", 0.3965, 0.5823, 0.8197], ["Hf", 0.9047, 0.6175, 0.8412], ["O", 0.1644, 0.0644, 0.8492], ["O", 0.9734, 0.424, 0.5585], ["O", 0.9171, 0.3829, 0.9749], ["O", 0.3009, 0.0617, 0.767], ["O", 0.1092, 0.1718, 0.6783], ["O", 0.9394, 0.909, 0.5908], ["Al", 0.5856, 0.4044, 0.5558], ["O", 0.6979, 0.025, 0.5556], ["O", 0.154, 0.4411, 0.6628], ["O", 0.7321, 0.7858, 0.5121], ["O", 0.5461, 0.0402, 0.4852], ["Al", 0.2814, 0.3626, 0.9104], ["O", 0.8788, 0.4423, 0.642], ["O", 0.2351, 0.4563, 0.8639], ["Hf", 0.3759, 0.3967, 0.8091], ["O", 0.4323, 0.0908, 0.6104], ["O", 0.3803, 0.875, 0.9748], ["O", 0.6515, 0.5473, 0.6594], ["Al", 0.2435, 0.0062, 0.5451], ["O", 0.186, 0.9887, 0.9416], ["Hf", 0.8801, 0.2733, 0.5431], ["Hf", 0.8345, 0.9342, 0.5365], ["Al", 0.565, 0.6486, 0.6238], ["Al", 0.6034, 0.1268, 0.9196], ["O", 0.5677, 0.3863, 0.824], ["Hf", 0.9586, 0.8322, 0.9134], ["Hf", 0.4273, 0.8525, 0.9008], ["O", 0.2836, 0.1385, 0.5146], ["O", 0.4732, 0.1568, 0.8111], ["Hf", 0.834, 0.5669, 0.6904], ["O", 0.988, 0.6473, 0.7147], ["O", 0.4039, 0.5079, 0.6823], ["O", 0.4702, 0.0488, 0.9066], ["O", 0.9707, 0.6515, 0.5604], ["O", 0.2461, 0.258, 0.816], ["O", 0.7153, 0.6029, 0.837], ["O", 0.7003, 0.0373, 0.9495], ["Hf", 0.1348, 0.5345, 0.7176], ["O", 0.4136, 0.8094, 0.736], ["O", 0.7432, 0.207, 0.4987], ["Hf", 0.4714, 0.9193, 0.6244], ["O", 0.5511, 0.7536, 0.9493], ["O", 0.8561, 0.2156, 0.7031], ["O", 0.4805, 0.3963, 0.6007], ["O", 0.9353, 0.0962, 0.5387], ["O", 0.6072, 0.2636, 0.6886], ["O", 0.2988, 0.737, 0.8963], ["O", 0.5584, 0.2611, 0.9477], ["O", 0.9515, 0.533, 0.8951], ["Hf", 0.6917, 0.1197, 0.7104], ["Hf", 0.3171, 0.7119, 0.5573], ["O", 0.2535, 0.2058, 0.9115], ["O", 0.8746, 0.8724, 0.9827], ["Hf", 0.9876, 0.2944, 0.6655], ["O", 0.5407, 0.7512, 0.8662], ["O", 0.4081, 0.6245, 0.6081], ["O", 0.5589, 0.5056, 0.9017], ["O", 0.0764, 0.5152, 0.4872], ["O", 0.6049, 0.9773, 0.6684], ["O", 0.3706, 0.8825, 0.4653], ["Al", 0.0795, 0.542, 0.5423], ["Hf", 0.2623, 0.1195, 0.6502], ["O", 0.646, 0.6102, 0.4708], ["Hf", 0.2364, 0.6489, 0.8452], ["O", 0.5383, 0.0421, 0.7451], ["O", 0.582, 0.7928, 0.592], ["O", 0.5218, 0.4422, 0.5052], ["Al", 0.1889, 0.8129, 0.6667], ["O", 0.3667, 0.3757, 0.9706], ["O", 0.3793, 0.9402, 0.8447], ["O", 0.0519, 0.8692, 0.6882]]}, "definitions": "The barrier for holes is the channel's valence edge less the insulator's, and that for electrons is the insulator's conduction edge less the channel's. By our own rule, the glass's valence edge passes over one filled level for every 20 anions, which in oxides usually puts it 0.2 to 0.7 eV under the highest, and with nitrogen can put it further. Its conduction edge passes over up to as many empty levels that are spread over fewer than ten atoms.", "run_times": ["r²SCAN and HSE06 on the channel's crystal in our DFT code (8 atoms): 40 s on 16 vCPUs (AMD EPYC).", "melt, quench and vibrations of the glass with PET-MAD, 6 runs (112 atoms): 1,629 to 2,533 s each on 4 vCPUs (AMD EPYC).", "r²SCAN relaxation of the glass in our DFT code, 6 runs (112 atoms): 223 to 724 s each on 16 vCPUs (AMD EPYC, Intel Xeon).", "levels of the glass in our DFT code, once with HSE06 and twice with dielectric-dependent PBE0, 6 runs (112 atoms): 414 to 774 s each on 16 vCPUs (AMD EPYC, Intel Xeon).", "melt and quench of the insulator on the channel with PET-MAD, 4 runs (230 atoms): 605 to 2,237 s each on 16 vCPUs (AMD EPYC, Intel Xeon).", "r²SCAN dynamics of the stack in our DFT code, 156 runs (230 atoms): 985 to 4,867 s each on 16 vCPUs (AMD EPYC, Intel Xeon).", "r²SCAN relaxation of the stack in our DFT code, 8 runs (230 atoms): 220 to 393 s each on 16 vCPUs (AMD EPYC)."]}